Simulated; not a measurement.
{"formula": "Sc6RhTe2", "space_group": "P-62m", "property": "plasma frequency and Fermi velocity", "method": {"name": "r²SCAN", "program": "The DFT code and BoltzTraP2 26.3.1", "known_error": "In our tests on 28 metals, its plasma frequencies missed the measured ones by 13% in the median and were mostly too high, most of all in the magnets Fe and FeSn, at 1.7 and 2.6 times the measured."}, "notes": ["BoltzTraP2 interpolated the bands from 108 irreducible k-points. The sums over the Fermi surface are at 300 K, without spin–orbit coupling. The plasma frequency is Drude's, unscreened. All electrons are taken to have one mean free path λ, which isn't calculated. Correlations that make electrons heavier are left out.", "These are the figures of the magnetic order that is given, and can change much with that order."], "caution": "The crystal's structure or ground state is in some doubt; see the notes after the results.", "values": {"plasma_frequency_eV": 1.99, "rms_fermi_velocity_1e5_m_per_s": 1.96, "resistivity_times_mean_free_path_1e-16_ohm_m2": 26.6, "lowest_plasma_frequency_eV": 1.46, "highest_plasma_frequency_eV": 2.76, "resistivity_times_mean_free_path_along_best_axis_1e-16_ohm_m2": 14.5, "resistivity_times_mean_free_path_along_worst_axis_1e-16_ohm_m2": 45.9, "spin_polarisation_of_current_percent": 17}, "structure": {"cell": {"a": 7.771, "c": 3.795}, "sites": [["Sc", "3f", 0.3913, 0, 0], ["Sc", "3g", 0.7592, 0, 0.5], ["Rh", "1a", 0, 0, 0], ["Te", "2d", "1/3", "2/3", 0.5]], "relaxed_in": "r²SCAN", "starting_structure": "a measured one from the Crystallography Open Database"}, "ground_state": {"method": "r²SCAN", "program": "dft", "energy_above_hull_meV_per_atom": 0, "magnetic_order": "ferromagnetic", "kind_of_order_is_decided_in_this_method": false}, "notes_on_the_results": {"notes": ["The plasma frequency is 1.46 eV in the ab plane and 2.76 along c, with a root mean square of 1.99.", "The resistivity times λ is 45.9 × 10⁻¹⁶ Ω m² in the ab plane and 14.5 along c, with a harmonic mean of 26.6.", "The mean plasma frequency is 1.52 eV for the majority spin and 1.29 eV for the minority spin, which add in squares. In these sums the two spins have 0.38 and 0.49 states per eV and atom, with root-mean-square velocities of 2.26 and 1.69 × 10⁵ m/s. With one relaxation time, the current's spin polarisation is 17%, in favour of the majority spin.", "The remaining notes are on the crystal's structure and ground state.", "The magnetic order is undecided, since the lowest states are too close to rank with confidence. DFT often gives a metal weak moments that the real one lacks, so this one's may not be real."]}, "run_times": {"this_property": ["r²SCAN single point with band energies, 3 runs (9 atoms, 637 k-points, spin-polarised): from 22 s (bands at 49 k-points) to 64 s (bands at 108 k-points) on 16 vCPUs, summing to 2.4 min.", "BoltzTraP2, band interpolation and Boltzmann transport, 2 runs (9 atoms, 15 bands): 4 s (49 irreducible k-points) and 4 s (108 irreducible k-points) on 4 vCPUs (AMD EPYC).", "Together these used 39 vCPU-minutes."]}}